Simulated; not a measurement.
{"formula": "La2Ir", "space_group": "Pnma", "property": "Mössbauer parameters", "of": {"nucleus": "193Ir"}, "method": {"name": "r²SCAN", "program": "dft", "known_error": "These runs use's own PAW data, which differ from the ground state's."}, "notes": ["Spin–orbit coupling is left out, which can move the gradients at and beside Ir. In our tests it moved some heavy elements' by next to nothing, and Bi's in Bi₂Se₃ by over half."], "values": {"sites": {"Ir": {"isomer_shift_mm_per_s": 3.72, "quadrupole_splitting_mm_per_s": 1.25, "Vzz_1e21_V_per_m2": 7.68, "asymmetry": 0.58, "Vzz_axis": "along b"}}}, "structure": {"cell": {"a": 13.671, "b": 4.297, "c": 6.9}, "sites": [["La", "4c", 0.0106, 0.25, 0.2321], ["La", "4c", 0.2418, 0.25, 0.9211], ["Ir", "4c", 0.3704, 0.25, 0.587]], "relaxed_in": "r²SCAN", "starting_structure": "a calculated one from the Alexandria database"}, "ground_state": {"method": "r²SCAN", "program": "dft", "energy_above_hull_meV_per_atom": 0, "magnetic_order": "none"}, "notes_on_the_results": {"notes": ["The parameters are for atoms at rest. Velocities are for the γ ray of 73 keV. The splitting has the sign of eQVzz, for the ground level's tabulated quadrupole moment Q of +751 mb (Stone, IAEA, INDC(NDS)-0833, 2021).", "By Löwdin's projections in the DFT code, Ir's d orbitals hold 8.11 electrons, and dxy + dx²−y² − (dxz + dyz)/2 − dz² is 0.00, with z along the axis of Vzz. These counts move charge from anions to cations, so they compare only between sites with like neighbours, and to about 0.03 electron. A positive imbalance makes Vzz more positive, but uneven p orbitals, which aren't counted, often outweigh it.", "The isomer shift is against Ir metal, from the density at the nucleus by a straight line that is fitted to the measured shifts of 7 sites. So few sites make the known error itself unsure, and five of them are complex ions, which we calculated in salts of our own choice."]}, "run_times": {"this_property": ["r²SCAN single point with electric field gradients (12 atoms, 462 k-points): 4.0 min on 4 vCPUs (Intel Xeon).", "r²SCAN single point with electric field gradients on a coarser k-mesh as a check (12 atoms, 216 k-points): 6.6 min on 4 vCPUs (Intel Xeon).", "r²SCAN single point (12 atoms, 216 k-points): 16 s on 16 vCPUs (AMD EPYC).", "Together these used 47 vCPU-minutes."]}}